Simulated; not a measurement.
{"formula": "Co3RuGa4", "space_group": "Pmmm", "property": "magnetic ground state among collinear orders", "method": {"name": "r²SCAN", "program": "dft", "known_error": "On metals of V to Ni other than oxides and halides in our tests, it told rightly whether a magnet has a net moment or is an antiferromagnet in 82 of 96, made strong magnets' net moments 14% too large on average, and gave moments to 13 of 22 that have no magnetic order. Its competing phases and elements may have used any of our builds. Put on one zero, their energies agreed within 0.13 meV per atom in nine of ten, but about one magnetic run in fifty ended in another state."}, "notes": ["The moments are spins alone, and a site's is that within a sphere whose radius is about 0.4 of its atom's shortest bond.", "A label such as Co1 counts that element's sites, in the structure's order.", "r²SCAN puts the magnetic metals Cr, Fe and Co too low in energy beside many of their compounds, so one that has been made can seem unstable, most of all where that element is among its competing phases.", "Plain r²SCAN's moments in the antiferromagnetic metals that we tested were about right where the measured ones are large, but 1 to 2 μB too high where those are about 2 μB or less. Plain r²SCAN also gives moments, small or large, to many metals that have no magnetic order."], "caution": "Some of these results are doubtful; see the notes after them.", "values": {"magnetic_order": "antiferromagnetic", "kind_of_order_is_decided_in_this_method": true, "net_moment_μB_per_formula_unit": 0.0, "site_moments_μB": {"Co1": [0.9, -0.9], "Co2": [0.81, -0.81]}, "list_of_orders": [{"order": "the ground state's order (spins opposed in all of the Co1–Co2 pairs at 2.81 Å, none of the Co2–Co2 pairs at 3.89 Å and all at 4.20 Å)", "energy_meV_per_magnetic_atom": -5.4}, {"order": "spins opposed in all of the Co1–Co2 pairs at 2.81 Å, none of the Co2–Co2 pairs at 3.89 Å and none at 4.20 Å", "energy_meV_per_magnetic_atom": 0}, {"order": "spins opposed in half of the Co1–Co2 pairs at 2.81 Å, all of the Co2–Co2 pairs at 3.89 Å and none at 4.20 Å (0.6 μB on Co)", "energy_meV_per_magnetic_atom": 14.5}]}, "structure": {"cell": {"a": 2.985, "b": 4.046, "c": 8.093}, "sites": [["Co", "1a", 0, 0, 0], ["Co", "2r", 0, 0.5, 0.2406], ["Ru", "1c", 0, 0, 0.5], ["Ga", "1f", 0.5, 0.5, 0], ["Ga", "1h", 0.5, 0.5, 0.5], ["Ga", "2s", 0.5, 0, 0.2437]], "relaxed_in": "r²SCAN", "starting_structure": "a calculated one from the Alexandria database"}, "ground_state": {"method": "r²SCAN", "program": "dft", "energy_above_hull_meV_per_atom": 28}, "notes_on_the_results": {"notes": ["By their coarse meshes of k-points, the list's energies can be several meV off.", "Spins are opposed in all of the Co1–Co2 pairs at 2.81 Å and in none of the Co1–Co1 pairs at 2.98 Å. The spins form alternating (001) layers, 1.9 to 4.2 Å apart.", "This is the lowest state found from 18 collinear starts. The list's distances and energies, per Co, are from rougher runs with fewer k-points, on the structure relaxed from parallel spins. With the two compared states relaxed and with the full k-points, this state lies 5.0 meV per Co below the state that parallel spins led to. Some spins of a parallel start turned over by themselves, so there is no relaxed parallel state to compare with. The list leaves out further states, from +14.7 up."]}}